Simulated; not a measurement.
{"formula": "Na3ScF6", "space_group": "P2_1/c", "property": "infrared spectrum", "method": {"name": "r²SCAN, from the harmonic vibrations at Γ and the Born charges", "program": "dft", "known_error": "In our tests of r²SCAN on 200 measured infrared and Raman lines of 41 crystals, half of the frequencies were within 1.6% and nine in ten within 7%, soft ones worst, but no intensity was compared with a measurement."}, "notes": ["By symmetry, the optical modes are 12Ag + 12Bg, seen in Raman spectra alone; and 17Au + 16Bu, seen in infrared spectra alone.", "Only a few kinds of bond are examined in naming a mode's motion, so it may also stretch others.", "The lines are at their harmonic, transverse frequencies. Stability away from Γ wasn't calculated. Intensities are areas, averaged over directions and for a mole of the formula as it's written. A relative one has the largest as 100, and is null where symmetry forbids the line. Brackets give the direction of the field that is absorbed. Only the main shares of the kinetic energy are given.", "The remaining notes are on the crystal's structure and ground state.", "The gap of a halide in r²SCAN is typically 25 to 35% too narrow, by our tests."], "caution": "Some of these results are doubtful; see the notes after them.", "values": {"infrared_active_lines": 33, "strongest_line_cm-1": 458, "its_intensity_km_per_mol": 468, "total_intensity_km_per_mol": 2366, "highest_polar_longitudinal_frequency_cm-1": 590, "lines": [{"frequency_cm-1": 25, "symmetry": "Bu (⊥ b)", "relative_intensity": 22, "raman_active": false, "kinetic_energy": "F 67%, Na 25%"}, {"frequency_cm-1": 54, "symmetry": "Au (∥ b)", "relative_intensity": 2, "raman_active": false, "kinetic_energy": "F 68%, Sc 18%", "motion": "shifts ScF₆ groups"}, {"frequency_cm-1": 65, "symmetry": "Ag", "relative_intensity": null, "raman_active": true, "kinetic_energy": "F 65%, Na 35%", "motion": "turns ScF₆ groups"}, {"frequency_cm-1": 83, "symmetry": "Bg", "relative_intensity": null, "raman_active": true, "kinetic_energy": "F 86%", "motion": "turns ScF₆ groups"}, {"frequency_cm-1": 90, "symmetry": "Ag", "relative_intensity": null, "raman_active": true, "kinetic_energy": "F 87%", "motion": "turns ScF₆ groups"}, {"frequency_cm-1": 108, "symmetry": "Au (∥ b)", "relative_intensity": 5, "raman_active": false, "kinetic_energy": "F 50%, Na 47%"}, {"frequency_cm-1": 118, "symmetry": "Bu (⊥ b)", "relative_intensity": 9, "raman_active": false, "kinetic_energy": "F 42%, Na 39%, Sc 19%"}, {"frequency_cm-1": 121, "symmetry": "Au (∥ b)", "relative_intensity": 0, "raman_active": false, "kinetic_energy": "F 44%, Na 34%, Sc 22%"}, {"frequency_cm-1": 133, "symmetry": "Au (∥ b)", "relative_intensity": 0, "raman_active": false, "kinetic_energy": "F 58%, Na 37%", "motion": "bends ScF₆ groups"}, {"frequency_cm-1": 134, "symmetry": "Bg", "relative_intensity": null, "raman_active": true, "kinetic_energy": "F 73%, Na 27%", "motion": "turns ScF₆ groups"}, {"frequency_cm-1": 140, "symmetry": "Bu (⊥ b)", "relative_intensity": 11, "raman_active": false, "kinetic_energy": "F 65%, Na 30%", "motion": "bends ScF₆ groups"}, {"frequency_cm-1": 145, "symmetry": "Bg", "relative_intensity": null, "raman_active": true, "kinetic_energy": "F 86%", "motion": "turns ScF₆ groups"}, {"frequency_cm-1": 146, "symmetry": "Bu (⊥ b)", "relative_intensity": 10, "raman_active": false, "kinetic_energy": "Na 65%, F 26%"}, {"frequency_cm-1": 146, "symmetry": "Ag", "relative_intensity": null, "raman_active": true, "kinetic_energy": "Na 82%, F 18%"}, {"frequency_cm-1": 147, "symmetry": "Au (∥ b)", "relative_intensity": 2, "raman_active": false, "kinetic_energy": "Na 58%, F 29%"}, {"frequency_cm-1": 160, "symmetry": "Bg", "relative_intensity": null, "raman_active": true, "kinetic_energy": "Na 77%, F 23%"}, {"frequency_cm-1": 161, "symmetry": "Au (∥ b)", "relative_intensity": 3, "raman_active": false, "kinetic_energy": "Na 49%, F 45%"}, {"frequency_cm-1": 168, "symmetry": "Ag", "relative_intensity": null, "raman_active": true, "kinetic_energy": "F 88%", "motion": "turns ScF₆ groups"}, {"frequency_cm-1": 178, "symmetry": "Au (∥ b)", "relative_intensity": 1, "raman_active": false, "kinetic_energy": "F 60%, Na 26%", "motion": "bends ScF₆ groups"}, {"frequency_cm-1": 185, "symmetry": "Bu (⊥ b)", "relative_intensity": 20, "raman_active": false, "kinetic_energy": "Na 71%, F 26%"}, {"frequency_cm-1": 197, "symmetry": "Bg", "relative_intensity": null, "raman_active": true, "kinetic_energy": "F 53%, Na 47%"}, {"frequency_cm-1": 201, "symmetry": "Ag", "relative_intensity": null, "raman_active": true, "kinetic_energy": "Na 61%, F 39%"}, {"frequency_cm-1": 202, "symmetry": "Bu (⊥ b)", "relative_intensity": 0, "raman_active": false, "kinetic_energy": "Na 54%, F 42%"}, {"frequency_cm-1": 204, "symmetry": "Au (∥ b)", "relative_intensity": 5, "raman_active": false, "kinetic_energy": "Na 69%, F 20%"}, {"frequency_cm-1": 211, "symmetry": "Bu (⊥ b)", "relative_intensity": 7, "raman_active": false, "kinetic_energy": "F 52%, Na 45%"}, {"frequency_cm-1": 214, "symmetry": "Bg", "relative_intensity": null, "raman_active": true, "kinetic_energy": "Na 80%, F 20%"}, {"frequency_cm-1": 220, "symmetry": "Ag", "relative_intensity": null, "raman_active": true, "kinetic_energy": "Na 69%, F 31%"}, {"frequency_cm-1": 220, "symmetry": "Au (∥ b)", "relative_intensity": 0, "raman_active": false, "kinetic_energy": "F 54%, Na 42%"}, {"frequency_cm-1": 234, "symmetry": "Au (∥ b)", "relative_intensity": 1, "raman_active": false, "kinetic_energy": "F 51%, Na 46%"}, {"frequency_cm-1": 236, "symmetry": "Bu (⊥ b)", "relative_intensity": 13, "raman_active": false, "kinetic_energy": "Na 48%, F 39%"}, {"frequency_cm-1": 246, "symmetry": "Bu (⊥ b)", "relative_intensity": 12, "raman_active": false, "kinetic_energy": "F 43%, Na 43%"}, {"frequency_cm-1": 254, "symmetry": "Ag", "relative_intensity": null, "raman_active": true, "kinetic_energy": "F 80%, Na 20%", "motion": "bends ScF₆ groups"}, {"frequency_cm-1": 255, "symmetry": "Au (∥ b)", "relative_intensity": 40, "raman_active": false, "kinetic_energy": "F 66%, Na 28%", "motion": "bends ScF₆ groups"}, {"frequency_cm-1": 258, "symmetry": "Bu (⊥ b)", "relative_intensity": 4, "raman_active": false, "kinetic_energy": "F 68%, Na 26%", "motion": "bends ScF₆ groups"}, {"frequency_cm-1": 264, "symmetry": "Ag", "relative_intensity": null, "raman_active": true, "kinetic_energy": "F 94%", "motion": "bends ScF₆ groups"}, {"frequency_cm-1": 266, "symmetry": "Au (∥ b)", "relative_intensity": 0, "raman_active": false, "kinetic_energy": "Na 46%, F 31%, Sc 22%"}, {"frequency_cm-1": 268, "symmetry": "Bu (⊥ b)", "relative_intensity": 24, "raman_active": false, "kinetic_energy": "F 70%, Na 17%", "motion": "bends ScF₆ groups"}, {"frequency_cm-1": 270, "symmetry": "Bg", "relative_intensity": null, "raman_active": true, "kinetic_energy": "F 77%, Na 23%", "motion": "bends ScF₆ groups"}, {"frequency_cm-1": 277, "symmetry": "Ag", "relative_intensity": null, "raman_active": true, "kinetic_energy": "F 99%", "motion": "bends ScF₆ groups"}, {"frequency_cm-1": 288, "symmetry": "Bg", "relative_intensity": null, "raman_active": true, "kinetic_energy": "F 87%", "motion": "bends ScF₆ groups"}, {"frequency_cm-1": 290, "symmetry": "Bg", "relative_intensity": null, "raman_active": true, "kinetic_energy": "F 97%", "motion": "bends ScF₆ groups"}, {"frequency_cm-1": 300, "symmetry": "Bu (⊥ b)", "relative_intensity": 11, "raman_active": false, "kinetic_energy": "F 57%, Na 25%, Sc 17%", "motion": "bends ScF₆ groups"}, {"frequency_cm-1": 303, "symmetry": "Au (∥ b)", "relative_intensity": 3, "raman_active": false, "kinetic_energy": "F 67%, Na 28%", "motion": "bends ScF₆ groups"}, {"frequency_cm-1": 319, "symmetry": "Bu (⊥ b)", "relative_intensity": 3, "raman_active": false, "kinetic_energy": "Na 51%, F 33%, Sc 17%"}, {"frequency_cm-1": 331, "symmetry": "Au (∥ b)", "relative_intensity": 0, "raman_active": false, "kinetic_energy": "F 46%, Na 40%"}, {"frequency_cm-1": 389, "symmetry": "Ag", "relative_intensity": null, "raman_active": true, "kinetic_energy": "F 100%", "motion": "stretches Sc–F antisymmetrically"}, {"frequency_cm-1": 401, "symmetry": "Ag", "relative_intensity": null, "raman_active": true, "kinetic_energy": "F 100%", "motion": "stretches Sc–F antisymmetrically"}, {"frequency_cm-1": 404, "symmetry": "Bg", "relative_intensity": null, "raman_active": true, "kinetic_energy": "F 100%", "motion": "stretches Sc–F antisymmetrically"}, {"frequency_cm-1": 437, "symmetry": "Bg", "relative_intensity": null, "raman_active": true, "kinetic_energy": "F 97%", "motion": "stretches Sc–F antisymmetrically"}, {"frequency_cm-1": 446, "symmetry": "Bu (⊥ b)", "relative_intensity": 78, "raman_active": false, "kinetic_energy": "F 59%, Sc 41%", "motion": "stretches Sc–F antisymmetrically"}, {"frequency_cm-1": 458, "symmetry": "Au (∥ b)", "relative_intensity": 100, "raman_active": false, "kinetic_energy": "F 57%, Sc 42%", "motion": "stretches Sc–F antisymmetrically"}, {"frequency_cm-1": 464, "symmetry": "Bu (⊥ b)", "relative_intensity": 73, "raman_active": false, "kinetic_energy": "F 57%, Sc 42%", "motion": "stretches Sc–F antisymmetrically"}, {"frequency_cm-1": 490, "symmetry": "Au (∥ b)", "relative_intensity": 3, "raman_active": false, "kinetic_energy": "F 53%, Sc 45%", "motion": "stretches Sc–F antisymmetrically"}, {"frequency_cm-1": 499, "symmetry": "Bu (⊥ b)", "relative_intensity": 43, "raman_active": false, "kinetic_energy": "F 54%, Sc 44%", "motion": "stretches Sc–F antisymmetrically"}, {"frequency_cm-1": 506, "symmetry": "Ag", "relative_intensity": null, "raman_active": true, "kinetic_energy": "F 100%", "motion": "stretches Sc–F symmetrically"}, {"frequency_cm-1": 509, "symmetry": "Bg", "relative_intensity": null, "raman_active": true, "kinetic_energy": "F 99%", "motion": "stretches Sc–F symmetrically"}, {"frequency_cm-1": 517, "symmetry": "Au (∥ b)", "relative_intensity": 0, "raman_active": false, "kinetic_energy": "F 51%, Sc 48%", "motion": "stretches Sc–F antisymmetrically"}]}, "structure": {"cell": {"a": 5.536, "b": 5.792, "c": 9.666, "beta": 123.73}, "sites": [["Na", "2a", 0, 0, 0], ["Na", "4e", 0.221, 0.0596, 0.7399], ["Sc", "2d", 0.5, 0, 0.5], ["F", "4e", 0.1474, 0.1792, 0.4455], ["F", "4e", 0.2483, 0.7137, 0.4198], ["F", "4e", 0.3966, 0.0682, 0.2681]], "relaxed_in": "r²SCAN", "starting_structure": "a measured one from the Crystallography Open Database"}, "ground_state": {"method": "r²SCAN", "program": "dft", "energy_above_hull_meV_per_atom": 0, "magnetic_order": "none"}, "notes_on_the_results": {"notes": ["The Born charges, as means over directions and each element's atoms, are 1.07 for Na, 3.30 for Sc and −1.09 for F. A line's dipole needn't follow from the mean Born charges, since their principal values run from −1.63 to −0.79 for F.", "The polar mode at 25 cm⁻¹ is so soft that a small error in the forces would move it far.", "The lowest vibration at Γ, at 25 cm⁻¹, is too near zero to tell whether the crystal would distort."]}, "run_times": {"this_property": ["r²SCAN DFPT Γ-point phonons, permittivity and Born charges with their ground state (20 atoms, 36 k-points, further k-points of its own for the field's response): 33 s on 16 vCPUs (AMD EPYC)."]}}